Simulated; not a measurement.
{"formula": "NH4CsCl2", "space_group": "I4_1/amd", "property": "effective masses", "method": {"name": "r²SCAN without spin–orbit coupling or phonons, as the bare bands' conductivity masses, averaged over each edge's carriers at 300 K", "program": "The DFT code and BoltzTraP2 26.3.1", "known_error": "In our tests against HSE06 with spin–orbit coupling, r²SCAN's mean masses were 8% off for the electrons of 12 semiconductors and 13% off for the holes of nine, which were mostly too light."}, "notes": ["A carrier's mass is the harmonic mean over directions.", "The distance to the next band is the least at one k-point, among the states within 0.1 eV of the edge.", "Spin–orbit coupling splits a degenerate valence top, and can make the holes' density-of-states mass lighter.", "The remaining notes are on the crystal's structure and ground state.", "The gap in r²SCAN is typically 20 to 30% too narrow, by our tests."], "structure": {"origin_choice": 2, "cell": {"a": 6.744, "c": 13.73}, "sites": [["Cs", "4a", 0, 0.75, 0.125], ["N", "4b", 0, 0.25, 0.375], ["H", "16h", 0, 0.1255, 0.4176], ["Cl", "8e", 0, 0.25, 0.141]], "relaxed_in": "r²SCAN", "starting_structure": "a calculated one from the Alexandria database"}, "values": {"electron_mass_mₑ": 0.46, "electron_masses_by_direction_mₑ": {"in the ab plane": 0.46, "along c": 0.44}, "electron_density_of_states_mass_mₑ": 0.45, "effective_density_of_conduction_states_at_300_K_per_cm3": 7.6e+18, "conduction_bottom_at": "Γ", "distance_to_the_next_conduction_band_eV": 1.31, "hole_mass_mₑ": 2.1, "hole_masses_by_direction_mₑ": {"in the ab plane": 1.4, "along c": 34}, "hole_density_of_states_mass_mₑ": 10, "effective_density_of_valence_states_at_300_K_per_cm3": 8.2e+20, "valence_top_at": "Γ", "distance_to_the_next_valence_band_eV": 0.0}, "ground_state": {"method": "r²SCAN", "program": "dft", "energy_above_hull_meV_per_atom": 36, "magnetic_order": "none"}, "notes_on_the_results": {"notes": ["Two bands meet at the valence top, to within 5 meV."]}, "run_times": {"this_property": ["r²SCAN single point with band energies, 3 runs (16 atoms, 32 k-points): from 3 s (bands at 1 k-point) to 6 s (bands at 27 k-points) on 4 vCPUs (Intel Xeon), summing to 15 s.", "r²SCAN single point with band energies, 4 runs (16 atoms, 32 k-points): from 14 s (bands at 320 k-points) to 19 s (bands at 253 k-points) on 16 vCPUs (Intel Xeon), summing to 68 s.", "BoltzTraP2, band interpolation and Boltzmann transport (16 atoms, 13 bands, 423 irreducible k-points): 15 s on 4 vCPUs (AMD EPYC).", "Together these used 20 vCPU-minutes."]}}